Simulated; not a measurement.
{"formula": "Ag2ScGaSe4", "space_group": "I-4", "property": "second-order optical susceptibility", "method": {"name": "r²SCAN perturbation theory to third order, for the electrons at low frequency with the ions held, on the structure from r²SCAN+rVV10", "program": "The DFT code, with our own scripts for the figures over directions", "known_error": "In our tests on 17 crystals with gaps over 1.5 eV in r²SCAN, a main entry was typically 15% from the one measured with infrared light and at worst 3 times it, in NaNO₂, and small entries were far rougher."}, "notes": ["The response has local fields but no excitons, and keeps r²SCAN's own gap, which is about 1.8 eV on its k-mesh, though a mesh can miss the band edges.", "d is half of χ⁽²⁾, in Voigt's notation with x, y and z along a, b and c. Symmetry, and Kleinman's at low frequency, gives the entries that aren't listed, and all change sign in the inverted crystal.", "A powder's d is Kurtz and Perry's root mean square over orientations, which ignores phase matching. The largest d is a size, without its sign.", "Miller's ratio is the powder's d over the cube of the mean linear susceptibility.", "The remaining notes are on the crystal's structure and ground state.", "r²SCAN+rVV10 puts Cu's and Ag's filled d levels too high, so such a compound's gap is typically 0.6 to 1.1 eV too narrow, and can close."], "values": {"powder_d_pm_per_V": 42.3, "largest_d_with_pump_and_harmonic_polarised_alike_pm_per_V": 57.8, "light_polarised_for_that_d": "at θ = 55° from z and φ = −40° from x", "d_pm_per_V": {"d14": 49.3, "d31": -8.74}, "refractive_indices_for_light_polarised": {"across c": 2.639, "along c": 2.628}, "miller_ratio_pm_per_V": 0.201}, "structure": {"cell": {"a": 5.967, "c": 11.615}, "sites": [["Ag", "2a", 0, 0, 0], ["Ag", "2c", 0, 0.5, 0.25], ["Sc", "2b", 0, 0, 0.5], ["Ga", "2d", 0, 0.5, 0.75], ["Se", "8g", 0.2278, 0.263, 0.63]], "relaxed_in": "r²SCAN+rVV10", "starting_structure": "a calculated one from the Alexandria database"}, "ground_state": {"method": "r²SCAN+rVV10", "program": "dft", "energy_above_hull_meV_per_atom": 101, "magnetic_order": "none"}, "run_times": {"this_property": ["r²SCAN DFPT Raman tensors and χ⁽²⁾ with their ground state (8 atoms, 4×4×4 k-mesh, 7×7×7 k-mesh for the density and further k-points of its own for the field's response): 4.5 min on 16 vCPUs (Intel Xeon)."]}}